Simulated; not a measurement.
{"formula": "BeCdSi2P4", "space_group": "I-4", "property": "point defect", "of": {"defect": "Li on Cd's site"}, "method": {"name": "DD-RSH-CAM supercell at one k-point, with the atoms held where r²SCAN left them after a search in PBEsol, and corrected for its size", "program": "VASP 6.6.1, with our DFT code for the band gap and the permittivities, and pydefect 0.10.1 for the correction", "known_error": "Four deep acceptors' levels were 0.4 to 1.2 eV deeper than measured."}, "notes": ["Charges from +1 to −1 were calculated, in a supercell of 48 atoms whose images lie 10.0 Å apart. There, at one mean-value k-point, away from Γ, VASP relaxed nine defect structures with PBEsol, and then, with r²SCAN, the best at each charge that the defect held. A relaxation stops, often at its first step in the second functional, once it is predicted to gain under 4 meV more in the first or 8 meV in the second, and that gain is counted. One that runs out of steps may have up to 50 meV left. The size correction (after Kumagai and Oba) uses a static permittivity of 11.1 to 11.3 by axis.", "Only the nearest neighbours are listed, so longer bonds may be left out.", "A shallow level's depth isn't the hybrid's own, since the model takes its mass and permittivity from the study in r²SCAN.", "The remaining notes are on the crystal's structure and ground state.", "The gap in r²SCAN is typically 20 to 30% too narrow, by our tests."], "caution": "Some of these results are doubtful; see the notes after them.", "structure": {"cell": {"a": 5.376, "c": 10.466}, "sites": [["Be", "2a", 0, 0, 0], ["Cd", "2c", 0, 0.5, 0.25], ["Si", "2b", 0, 0, 0.5], ["Si", "2d", 0, 0.5, 0.75], ["P", "8g", 0.2257, 0.2668, 0.8856]], "relaxed_in": "r²SCAN", "starting_structure": "a calculated one from the Open Quantum Materials Database"}, "values": {"host_band_gap_eV": 2.09, "stable_charges": [0, -1], "transition_levels": [{"charges": "0/-1", "above_valence_band_eV": 0.05, "below_conduction_band_eV": 2.04, "kind": "shallow acceptor"}]}, "ground_state": {"method": "r²SCAN", "program": "our DFT code", "energy_above_hull_meV_per_atom": 48, "magnetic_order": "none"}, "notes_on_the_results": {"notes": ["VASP then ran DD-RSH-CAM on two of the defect's structures and on the perfect cell, with the atoms held. Those are the states that were stable in r²SCAN or might become so, and the hybrid hasn't tested any other charge. The valence-band top is the perfect cell's highest level, moved by r²SCAN's step from its k-point to the true top, and the gap of 2.1 eV is DD-RSH-CAM's by our DFT code. DD-RSH-CAM's share of exact exchange falls from 100% at short range to 11% at long range, which is the inverse of the crystal's electronic permittivity, and is half way between at 0.4 Å.", "As the Fermi level rises through the gap, the defect's charge goes from 0 to −1. (0/−1) is shallow: no deeper state of its hole was found, and a hydrogen-like model with a calculated band mass of 0.47 free-electron masses binds it by roughly 0.051 eV. No positive state was found to be stable in the gap.", "Counting from the valence-band top, the study from r²SCAN's energies, in HSE06's gap of 2.1 eV, has (0/−1) shallow, about 0.051 eV from the valence-band top by a hydrogen-like model.", "At a charge of −1, it has 4 P at 2.39 Å, where Cd had 4 P at 2.50 Å.", "In DD-RSH-CAM some of the charge is in a band at a charge of 0, so that state is left out.", "These further numbers aren't settled. A state at a charge of 0 isn't counted, since some of the charge is in a band. If it is counted, then by DD-RSH-CAM's own states, at 0 and −1, (0/−1) lies 0.32 eV above the valence-band top. The energy of so spread a hole depends on the cell. At its one k-point, the perfect crystal's highest filled level lies 0.12 eV below the valence-band top, and the hole gains up to 0.21 eV by exchange with itself."]}, "run_times": {"this_property": ["Our DFT code, r²SCAN DFPT permittivity and Born charges with their ground state (8 atoms, 5×5×5 k-mesh, further k-points of its own for the field's response): 13 s on 16 vCPUs (AMD EPYC).", "Our DFT code, RPA@r²SCAN dielectric matrix at one q-point with its ground state (8 atoms, 4 k-points, 631 empty bands, 150 eV screening cutoff): 9 s on 16 vCPUs (AMD EPYC).", "Our DFT code, DD-RSH-CAM single point (8 atoms, 75 k-points): 23 s on 16 vCPUs (AMD EPYC).", "Our DFT code, DD-RSH-CAM's screened stand-in single point with band energies (8 atoms, 75 k-points, bands at 3 k-points): 65 s on 16 vCPUs (Intel Xeon).", "Our DFT code, r²SCAN single point (8 atoms, 75 k-points): 6 s on 4 vCPUs (Intel Xeon Platinum 8488C).", "Our DFT code, HSE06 single point with band energies (8 atoms, 75 k-points, bands at 3 k-points): 46 s on 16 vCPUs (AMD EPYC).", "Our DFT code, r²SCAN single point with band energies (8 atoms, 128 k-points, bands at 4 k-points): 6 s on 4 vCPUs (AMD EPYC).", "Our DFT code, r²SCAN DFPT Γ-point phonons, permittivity and Born charges with their ground state (8 atoms, 5×5×5 k-mesh, further k-points of its own for the field's response): 25 s on 16 vCPUs (AMD EPYC).", "pydefect, finite-size charge corrections, 9 runs: 2 to 3 s each on 4 vCPUs (AMD EPYC), summing to 23 s.", "Its runs, timed or not, include those on the perfect crystal, and the semilocal search for the defect's structures."]}}